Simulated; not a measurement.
{"formula": "Sb2S3", "space_group": "Pnma", "property": "point defect", "of": {"defect": "Sb vacancy", "site": ["Sb", "4c", 0.029, 0.25, 0.1734]}, "method": {"name": "r²SCAN+rVV10 supercell at one k-point, searched from several starting structures in PBEsol, corrected for its size, and set against HSE06's band edges, with the energies of the states that are stable or nearly so from a larger supercell of 120 atoms", "program": "VASP 6.6.1, with our DFT code for the band edges and the permittivity, and pydefect 0.10.1 for the correction", "known_error": "This sort of defect wasn't checked systematically, but donors' levels deeper than 0.1 eV were 0.4 eV from measured ones on average, and anion vacancies' 0.6 eV; formation energies were 0.5 eV off for Schottky and Frenkel pairs, nearly all in halides, and a like calculation of neutral oxygen vacancies was 0.8 eV off; those tests had no larger supercell."}, "notes": ["The remaining notes are on the crystal's structure and ground state.", "The gap in r²SCAN+rVV10 is typically 20 to 30% too narrow, by our tests."], "caution": "The crystal's structure or ground state is in some doubt; see the notes after the results.", "structure": {"cell": {"a": 11.472, "b": 3.841, "c": 11.215}, "sites": [["Sb", "4c", 0.029, 0.25, 0.1734], ["Sb", "4c", 0.3525, 0.25, 0.9652], ["S", "4c", 0.0496, 0.25, 0.6224], ["S", "4c", 0.2048, 0.25, 0.3092], ["S", "4c", 0.376, 0.25, 0.5607]], "relaxed_in": "r²SCAN+rVV10", "starting_structure": "a measured one from the Crystallography Open Database"}, "values": {"host_band_gap_eV": 1.82, "stable_charges": [3, 2, 1, -3], "transition_levels": [{"charges": "+3/+2", "above_valence_band_eV": 0.15, "below_conduction_band_eV": 1.68}, {"charges": "+2/+1", "above_valence_band_eV": 0.27, "below_conduction_band_eV": 1.56}, {"charges": "+1/-3", "above_valence_band_eV": 0.73, "below_conduction_band_eV": 1.09}], "formation_energy_with_fermi_level_at_valence_band_top_eV": {"+3": -0.21, "+2": -0.06, "+1": 0.2, "0": 1.5, "-1": 1.96, "-3": 3.12}, "formation_energy_with_fermi_level_in_mid_gap_eV": 0.39, "growth_for_these_energies": {"favours_the_defect": "most", "chemical_potentials_from_elements_at_0_K_eV": {"Sb": -0.8}, "in_equilibrium_with": ["elemental S"]}, "opposite_growth": {"chemical_potentials_from_elements_at_0_K_eV": {"Sb": 0.0}, "in_equilibrium_with": ["elemental Sb"], "adds_to_formation_energy_eV": 0.8}, "unpaired_electrons": {"+3": 0, "+2": 1, "+1": 0, "-3": 0}, "capture_of_a_carrier": {"charge_before": 2, "captures": "electron", "zero_phonon_line_eV": 1.56, "relaxation_energy_eV": 0.3, "mean_phonon_energy_meV": 29, "huang_rhys_factor": 10.4, "classical_barrier_to_nonradiative_capture_eV": 1.3, "emission_peak_if_radiative_eV": 1.26, "emission_width_at_300_K_eV": 0.31}}, "ground_state": {"method": "r²SCAN+rVV10", "program": "our DFT code", "energy_above_hull_meV_per_atom": 0, "magnetic_order": "none"}, "notes_on_the_results": {"notes": ["Charges from +3 to −3 were calculated, in a supercell of 60 atoms whose images lie 11.2 Å apart. There, at one mean-value k-point, away from Γ, VASP relaxed 73 defect structures with PBEsol, and then, with r²SCAN+rVV10, the best at each charge that the defect held. A relaxation stops, often at its first step in the second functional, once it is predicted to gain under 4 meV more in the first or 8 meV in the second, and that gain is counted. One that runs out of steps may have up to 50 meV left. The size correction (after Kumagai and Oba) uses a static permittivity of 11 to 124 by axis. Each of two sites of Sb had its own search through the charges. The numbers here are for the site Sb1, on which the defect costs least in r²SCAN+rVV10, to within 0.1 eV, in mid-gap.", "Aligned by the mean electrostatic potential, HSE06's valence-band top lies 0.21 eV below r²SCAN+rVV10's, and its conduction-band bottom 0.17 eV above r²SCAN+rVV10's, whose gap is 1.45 eV with the supercell's settings. These values leave out spin–orbit coupling, which narrows the ground state's gap by 0.05 eV. Unless it is said below, a deep level stays put while those edges move, so its depth changes by that edge's shift.", "With r²SCAN+rVV10, VASP also relaxed the states that are stable or nearly so in a larger supercell, of 120 atoms whose images lie 16.0 Å apart, and corrected them likewise. That changed their energies by −0.05 eV at +3, +0.01 eV at +2, +0.03 eV at +1, −0.04 eV at 0, −0.05 eV at −1, −0.02 eV at −2 and +0.02 eV at −3. The results include those changes, while the structures, the relaxation that follows a capture and any other state's energy are the first cell's. Counting from the valence-band top, the first cell alone gave (+3/+2) at 0.09 eV; (+2/+1) at 0.24 eV; (+1/−3) at 0.73 eV.", "The level (+1/−3) takes more than one electron at once (negative U), and there the charge 0 lies 0.57 eV higher, −1 lies 0.30 eV higher and −2 lies 0.69 eV higher by a hydrogen-like estimate.", "At a charge of −3, its 3 nearest S (at first 2.54 Å away) move by up to 0.4 Å outwards and 0.1 Å inwards. At a charge of +1, one S atom nearby moves 2.4 Å, into the empty site, and then has 2 S at 2.06 Å. At a charge of +2, with one unpaired electron and 41% of the atoms' spin on two S, one S atom nearby moves 2.6 Å, into the empty site, and then has 2 S at 2.01 to 2.04 Å. At a charge of +3, one S atom nearby moves 3.2 Å, into the empty site, and then has 2 S at 2.00 Å.", "At a charge of −1 it or the atoms near it can rearrange, but the best such structure that was found misses being stable by 0.30 eV where it comes nearest: one S atom nearby moves 1.0 Å towards the site, and then has 1 S at 2.07 Å, while one other S atom moves 0.7 Å.", "At a charge of +2 the defect can capture an electron from the conduction-band bottom, which frees 1.56 eV. The atoms then move, by 2.7 amu^½ Å in mass-weighted distance, and give 0.30 eV to phonons, so the emission peaks at 1.26 eV. Of that relaxation, 0.11 eV is the correction for the cell's size, mostly for the ions' polarisation beyond it. The motion and its forces are only those within the cell. By the forces that set off that motion, the phonons' mean energy is 29 meV, and so the Huang–Rhys factor is 10. That makes the band 0.22 eV wide at half its height in the cold, and 0.31 eV at 300 K. The two states' parabolas cross 1.3 eV up, which is the classical barrier to capture without light. Any error in HSE06's gap passes into these energies. Stiff modes rule the phonons' mean energy, so the Huang–Rhys factor is a lower bound. In our tests in GaN, this method's emission peaks were 0.15 to 0.9 eV too low.", "At a charge of +3 at least one starting structure didn't settle, or rearranged the whole cell, and is left out. At a charge of −1 or above, the vacancy's holes can bond the anions around it in many ways. So further starting structures brought those anions together, or moved one towards the empty site. The most promising new structures, if any, were also relaxed in r²SCAN+rVV10, and count where it finds them clearly lower. A still lower one isn't ruled out. That near the valence-band top, and at so high a charge, (+3/+2) and (+2/+1) may not lie in the gap at all, given the error of the correction for the cell's size.", "The levels on the other site are only for information, and are from r²SCAN+rVV10's energies in the first supercell, counted from HSE06's valence-band top. On Sb2 it costs 0.24 eV more in mid-gap, and has (+1/−3) unsettled at 0.76 eV. So a lower state on another site may have been missed.", "With the Fermi level less than 0.07 eV above the valence-band top, or less than 0.78 eV below the conduction-band bottom, its energy is below zero, so it would form until it had pushed the Fermi level back.", "The level (+3/+2) lies inside r²SCAN's own valence band, and would leave the gap if it moved with that edge to HSE06's. The charge +2 is stable by only 0.06 eV, which is within this method's error, so it may not be stable at all. Only the nearest neighbours are listed, so longer bonds may be left out. An element's sites are numbered in the order in which the structure lists them.", "The remaining notes are on the crystal's structure and ground state.", "Only estimates put some other structures of this formula higher, so one may still be lower. They rest partly on a stored DFT result in ABINIT's r²SCAN, shifted by a fit to the scale of our DFT code's r²SCAN+rVV10, and partly on a structure that a learned potential relaxed, and DFT didn't."]}, "run_times": {"this_property": ["Our DFT code, r²SCAN single point, 2 runs (20 atoms): 10 s (20 k-points) and 14 s (90 k-points) on 4 vCPUs.", "Our DFT code, r²SCAN single point with band energies, 6 runs (20 atoms): from 13 s (48 k-points, bands at 4 k-points) to 35 s (20 k-points, bands at 16 k-points) on 4 vCPUs, summing to 2.1 min.", "Our DFT code, HSE06 single point with band energies (20 atoms, 32 k-points, bands at 2 k-points): 1.9 min on 32 vCPUs (AMD EPYC).", "Our DFT code, r²SCAN DFPT Γ-point phonons, permittivity and Born charges with their ground state (20 atoms, 32 k-points, further k-points of its own for the field's response): 2.3 min on 16 vCPUs (AMD EPYC).", "Our DFT code, r²SCAN DFPT Γ-point phonons with their ground state (20 atoms, 126 k-points): 2.0 min on 16 vCPUs (AMD EPYC).", "pydefect, finite-size charge corrections, 99 runs: 1 to 10 s each on 4 vCPUs, summing to 4.6 min.", "Its runs, timed or not, include those on the perfect crystal, and any on an element, but not those behind its hull of competing phases."]}}